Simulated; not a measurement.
{"series": "the step H in the O vacancy → the vacancy + H on a nearby anion, in a cell of charge +1, at the O vacancy of amorphous HfO₂ in a stack of HfO₂/SiO₂ on Si(001), by its depth at interface 2, the first interface of SiO₂ with HfO₂", "what_changes": "its depth, and with it the local bonds and strain, which differ from site to site", "about": "These values are gathered from the members' own records, and the series may have further members that aren't given here. A pair of members is compared in the methods that have both. The methods disagree on it if two put it in opposite orders, each by more than any stated margin, and it's otherwise too close to tell if one is within that margin. Signs are counted likewise. A percentage is null where the mean size is within the margin. Agreement between methods doesn't show that they're right.", "quantities": [{"quantity": "the barrier from the start, in eV", "methods_and_checks": ["Plane-wave PAW DFT, with waves that fade out about a cutoff of 510 eV and end at 561, the one k-point (¼, ¼, ¼) and 0.01 eV of Gaussian smearing. A learned potential proposed each route, and r²SCAN and HSE06 each relaxed its ends and its elastic band, unless a member's note says otherwise. The other hybrids are single points on HSE06's path, and the other functionals on r²SCAN's. Each member has its own lowest route, so the partner atoms can differ, as well as what the series changes. A route has a start and an end. Each is this route's own local minimum, with the reactants or the products side by side, and their lowest form can lie well under it. Against 10 measured activation energies of H₂'s reaction with dangling bonds and of the H's loss, with zero-point terms, HSE06 was 0.35 eV off on average (16% of their size). That missed our marks, but beat predicting no change between like cases. The others' mean misses were: HISS 0.36 eV (17%), r²SCAN 0.39 eV (18%). At the Si and Ge of a channel, its barriers counted from H₂ in the gas were on average 0.33 eV too low (21%), and its energies to free an H atom 0.48 eV too high (18%). Some of the measured barriers count from H₂ dissolved in the oxide, which could move that first error by 0.1 eV (6%) either way. Those are all in Si, SiGe, SiC or SiO₂, and no other material's, passivant's or step's energy was checked."], "members": [{"member": "at a depth of 0.1 Å (O249, which was bonded to two Hf and one Si)", "note": "In r²SCAN another route's end, with the products placed otherwise, lies 0.59 eV under this one's, so the barrier from there is that much higher.", "HSE06": 1.86, "HISS": 2.08, "r²SCAN": 1.93}, {"member": "at a depth of 1.1 Å (O183, which was bonded to three Hf)", "note": "In r²SCAN another route's end, with the products placed otherwise, lies 0.62 eV under this one's, so the barrier from there is that much higher.", "HSE06": 3.05, "HISS": 3.27, "r²SCAN": 3.13}, {"member": "at a depth of 1.6 Å (O215, which was bonded to three Hf)", "note": "In r²SCAN the program warned that an end may lie above its minimum, which would make the barrier from it too low. The two paths differ in whether Hf174–O263 and Hf239–O286 change, so some of the functionals' spread may come from that.", "HSE06": 2.86, "HISS": 3.08, "r²SCAN": 2.94}, {"member": "at a depth of 4.5 Å (O270, which was bonded to three Hf)", "HSE06": 1.97, "HISS": 2.18, "r²SCAN": 1.99}], "agreement": {"margin": 0.05, "all methods": {"on_each_member's_sign": {"agree": 4, "disagree": 0}, "on_each_pair's_order": {"agree": 6, "disagree": 0}}, "HISS against HSE06": {"on_each_member's_sign": {"agree": 4, "disagree": 0}, "on_each_pair's_order": {"agree": 6, "disagree": 0}, "mean_difference": 0.218, "mean_absolute_difference_as_percent_of_the_mean_size": 8.9, "mean_absolute_difference_in_changes_between_members_as_percent_of_their_mean_size": 0.7}, "r²SCAN against HSE06": {"on_each_member's_sign": {"agree": 4, "disagree": 0}, "on_each_pair's_order": {"agree": 6, "disagree": 0}, "mean_difference": 0.0625, "mean_absolute_difference_as_percent_of_the_mean_size": 2.6, "mean_absolute_difference_in_changes_between_members_as_percent_of_their_mean_size": 4.3}}}, {"quantity": "the reverse barrier, in eV", "methods_and_checks": ["Plane-wave PAW DFT, with waves that fade out about a cutoff of 510 eV and end at 561, the one k-point (¼, ¼, ¼) and 0.01 eV of Gaussian smearing. A learned potential proposed each route, and r²SCAN and HSE06 each relaxed its ends and its elastic band, unless a member's note says otherwise. The other hybrids are single points on HSE06's path, and the other functionals on r²SCAN's. Each member has its own lowest route, so the partner atoms can differ, as well as what the series changes. A route has a start and an end. Each is this route's own local minimum, with the reactants or the products side by side, and their lowest form can lie well under it. Against 10 measured activation energies of H₂'s reaction with dangling bonds and of the H's loss, with zero-point terms, HSE06 was 0.35 eV off on average (16% of their size). That missed our marks, but beat predicting no change between like cases. The others' mean misses were: HISS 0.36 eV (17%), r²SCAN 0.39 eV (18%). At the Si and Ge of a channel, its barriers counted from H₂ in the gas were on average 0.33 eV too low (21%), and its energies to free an H atom 0.48 eV too high (18%). Some of the measured barriers count from H₂ dissolved in the oxide, which could move that first error by 0.1 eV (6%) either way. Those are all in Si, SiGe, SiC or SiO₂, and no other material's, passivant's or step's energy was checked."], "members": [{"member": "at a depth of 0.1 Å (O249, which was bonded to two Hf and one Si)", "note": "In r²SCAN another route's end, with the products placed otherwise, lies 0.59 eV under this one's, so the barrier from there is that much higher.", "HSE06": 0.56, "HISS": 0.61, "r²SCAN": 0.51}, {"member": "at a depth of 1.1 Å (O183, which was bonded to three Hf)", "note": "In r²SCAN another route's end, with the products placed otherwise, lies 0.62 eV under this one's, so the barrier from there is that much higher.", "HSE06": 0.46, "HISS": 0.55, "r²SCAN": 0.42}, {"member": "at a depth of 1.6 Å (O215, which was bonded to three Hf)", "note": "In r²SCAN the program warned that an end may lie above its minimum, which would make the barrier from it too low. The two paths differ in whether Hf174–O263 and Hf239–O286 change, so some of the functionals' spread may come from that.", "HSE06": 0.71, "HISS": 0.8, "r²SCAN": 0.61}, {"member": "at a depth of 4.5 Å (O270, which was bonded to three Hf)", "HSE06": 0.59, "HISS": 0.7, "r²SCAN": 0.53}], "agreement": {"margin": 0.05, "all methods": {"on_each_member's_sign": {"agree": 4, "disagree": 0}, "on_each_pair's_order": {"agree": 5, "disagree": 0, "too_close_to_tell": 1}}, "HISS against HSE06": {"on_each_member's_sign": {"agree": 4, "disagree": 0}, "on_each_pair's_order": {"agree": 5, "disagree": 0, "too_close_to_tell": 1}, "mean_difference": 0.085, "mean_absolute_difference_as_percent_of_the_mean_size": 14.7, "mean_absolute_difference_in_changes_between_members_as_percent_of_their_mean_size": 23.1}, "r²SCAN against HSE06": {"on_each_member's_sign": {"agree": 4, "disagree": 0}, "on_each_pair's_order": {"agree": 5, "disagree": 0, "too_close_to_tell": 1}, "mean_difference": -0.0625, "mean_absolute_difference_as_percent_of_the_mean_size": 10.8, "mean_absolute_difference_in_changes_between_members_as_percent_of_their_mean_size": 24.4}}}, {"quantity": "the reaction energy, in eV", "methods_and_checks": ["Plane-wave PAW DFT, with waves that fade out about a cutoff of 510 eV and end at 561, the one k-point (¼, ¼, ¼) and 0.01 eV of Gaussian smearing. A learned potential proposed each route, and r²SCAN and HSE06 each relaxed its ends and its elastic band, unless a member's note says otherwise. The other hybrids are single points on HSE06's path, and the other functionals on r²SCAN's. Each member has its own lowest route, so the partner atoms can differ, as well as what the series changes. A route has a start and an end. Each is this route's own local minimum, with the reactants or the products side by side, and their lowest form can lie well under it. Against 10 measured activation energies of H₂'s reaction with dangling bonds and of the H's loss, with zero-point terms, HSE06 was 0.35 eV off on average (16% of their size). That missed our marks, but beat predicting no change between like cases. The others' mean misses were: HISS 0.36 eV (17%), r²SCAN 0.39 eV (18%). At the Si and Ge of a channel, its barriers counted from H₂ in the gas were on average 0.33 eV too low (21%), and its energies to free an H atom 0.48 eV too high (18%). Some of the measured barriers count from H₂ dissolved in the oxide, which could move that first error by 0.1 eV (6%) either way. Those are all in Si, SiGe, SiC or SiO₂, and no other material's, passivant's or step's energy was checked."], "members": [{"member": "at a depth of 0.1 Å (O249, which was bonded to two Hf and one Si)", "note": "In r²SCAN another route's end, with the products placed otherwise, lies 0.59 eV under this one's, so the barrier from there is that much higher.", "HSE06": 1.31, "HISS": 1.47, "r²SCAN": 1.43}, {"member": "at a depth of 1.1 Å (O183, which was bonded to three Hf)", "note": "In r²SCAN another route's end, with the products placed otherwise, lies 0.62 eV under this one's, so the barrier from there is that much higher.", "HSE06": 2.59, "HISS": 2.72, "r²SCAN": 2.71}, {"member": "at a depth of 1.6 Å (O215, which was bonded to three Hf)", "note": "In r²SCAN the program warned that an end may lie above its minimum, which would make the barrier from it too low. The two paths differ in whether Hf174–O263 and Hf239–O286 change, so some of the functionals' spread may come from that.", "HSE06": 2.14, "HISS": 2.28, "r²SCAN": 2.34}, {"member": "at a depth of 4.5 Å (O270, which was bonded to three Hf)", "HSE06": 1.39, "HISS": 1.48, "r²SCAN": 1.46}], "agreement": {"margin": 0.05, "all methods": {"on_each_member's_sign": {"agree": 4, "disagree": 0}, "on_each_pair's_order": {"agree": 5, "disagree": 0, "too_close_to_tell": 1}}, "HISS against HSE06": {"on_each_member's_sign": {"agree": 4, "disagree": 0}, "on_each_pair's_order": {"agree": 5, "disagree": 0, "too_close_to_tell": 1}, "mean_difference": 0.13, "mean_absolute_difference_as_percent_of_the_mean_size": 7.0, "mean_absolute_difference_in_changes_between_members_as_percent_of_their_mean_size": 4.8}, "r²SCAN against HSE06": {"on_each_member's_sign": {"agree": 4, "disagree": 0}, "on_each_pair's_order": {"agree": 5, "disagree": 0, "too_close_to_tell": 1}, "mean_difference": 0.127, "mean_absolute_difference_as_percent_of_the_mean_size": 6.9, "mean_absolute_difference_in_changes_between_members_as_percent_of_their_mean_size": 8.5}}}]}